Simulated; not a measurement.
{"formula": "YMn4Ga4Al4", "space_group": "I4/mmm", "property": "electric field gradients and quadrupole couplings", "method": {"name": "r²SCAN", "program": "dft", "known_error": "In our tests on 74 crystals, none a known magnet or with a U, 83 quadrupole couplings lay typically 10% from the measured ones, but small ones can be far off, and in four salts with nearly degenerate d orbitals Fe's Mössbauer splittings were mostly 1.6 to 3 times too large."}, "notes": ["The gradients are for atoms at rest. Vzz is the tensor's principal value of largest size. A coupling is the size of eQVzz/h, for the isotope's tabulated quadrupole moment Q (Stone, IAEA, INDC(NDS)-0833, 2021).", "The gradients are those of the magnetic state, whose order, uneven filling of the orbitals or slight distortion can give a site a gradient or an asymmetry that the structure's symmetry forbids. Where it makes a site's atoms differ, the largest is given. An NQR line leaves out the hyperfine field of that order, which would split it.", "The remaining notes are on the crystal's structure and ground state.", "r²SCAN can give a metal moments that are too large, or that the real one lacks, and can choose the wrong order."], "caution": "Some of these results are doubtful; see the notes after them.", "structure": {"cell": {"a": 8.758, "c": 5.28}, "sites": [["Y", "2a", 0, 0, 0], ["Mn", "8f", 0.25, 0.25, 0.25], ["Ga", "8i", 0.3374, 0, 0], ["Al", "8j", 0.2718, 0.5, 0]], "relaxed_in": "r²SCAN", "starting_structure": "a calculated one, made by putting other elements into a structure from the Materials Project or the Crystallography Open Database and relaxing it with the learned potential PET-OMat"}, "values": {"sites": {"Y": {"Vzz_1e21_V_per_m2": 4.7, "asymmetry": 0.0}, "Mn": {"Vzz_1e21_V_per_m2": -5.22, "asymmetry": 0.21, "isotope": "55Mn", "quadrupole_coupling_size_MHz": 41.6, "highest_NQR_line_MHz": 12.4}, "Ga": {"Vzz_1e21_V_per_m2": -7.17, "asymmetry": 0.29, "isotope": "69Ga", "quadrupole_coupling_size_MHz": 29.7, "highest_NQR_line_MHz": 15.0}, "Al": {"Vzz_1e21_V_per_m2": 3.08, "asymmetry": 0.9, "Vzz_axis": "at right angles to c", "isotope": "27Al", "quadrupole_coupling_size_MHz": 10.9, "highest_NQR_line_MHz": 2.94}}}, "ground_state": {"method": "r²SCAN", "program": "dft", "energy_above_hull_meV_per_atom": 53, "magnetic_order": "ferromagnetic"}, "notes_on_the_results": {"notes": ["By Löwdin's projections, Al's p orbital along the axis of Vzz holds 0.66 electrons, and the two across it 0.84 each on average. These counts move charge from anions to cations, so they compare only between sites with like neighbours, and to about 0.03 electron. In our tests an imbalance of under 0.2 electron followed the gradient poorly.", "At Y, Mn and Ga, a coarser mesh of k-points may change the gradient by up to a quarter, or by 0.04 × 10²¹ V/m² where it is small.", "Where the asymmetry is near 1, Vzz's sign and axis say little."]}, "run_times": {"this_property": ["r²SCAN single point with electric field gradients, 2 runs (13 atoms, spin-polarised): 25 s (500 k-points) and 39 s (1,215 k-points) on 16 vCPUs (AMD EPYC).", "r²SCAN single point (13 atoms, 648 k-points, spin-polarised): 31 s on 16 vCPUs (AMD EPYC).", "Together these used 25 vCPU-minutes."]}}